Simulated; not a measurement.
{"formula": "Ti12SnSb3", "space_group": "Pmmm", "property": "magnetic ground state among collinear orders", "method": {"name": "r²SCAN", "program": "dft", "known_error": "On metals with no moment on V to Ni or in an f shell in our tests, it told rightly whether a magnet has a net moment or is an antiferromagnet in 4 of 7, gave moments to 7 of 18 that have no magnetic order, and made weak magnets' moments several times too large. Its competing phases and elements may have used any of our builds. Put on one zero, their energies agreed within 0.13 meV per atom in nine of ten, but about one magnetic run in fifty ended in another state."}, "notes": ["The moments are spins alone, and a site's is that within a sphere whose radius is about 0.4 of its atom's shortest bond.", "A label such as Ti1 counts that element's sites, in the structure's order.", "The values with spin–orbit coupling rest on a further run, with no atom moved and the spins started along c. All the others leave it out.", "r²SCAN can give a metal moments that are too large, or that the real one lacks, and can choose the wrong order."], "caution": "Some of these results are doubtful; see the notes after them.", "values": {"magnetic_order": "ferromagnetic", "kind_of_order_is_decided_in_this_method": true, "net_moment_μB_per_formula_unit": 10.92, "magnetisation_T": 0.44, "site_moments_μB": {"Ti1": 0.73, "Ti2": 0.66, "Ti3": 0.67, "Ti4": 0.53, "Ti5": 0.6, "Sn": -0.05, "Sb1": -0.05, "Sb2": -0.05}, "spin_polarisation_at_fermi_level_percent": -24, "with_spin_orbit": {"sizes_of_spin_moments_μB": {"Ti": {"from": 0.52, "to": 0.73}}, "net_spin_moment_μB_per_formula_unit": 10.92}, "without_it_on_the_same_k_points": {"sizes_of_spin_moments_μB": {"Ti": {"from": 0.52, "to": 0.73}}, "net_spin_moment_μB_per_formula_unit": 10.93}, "list_of_orders": [{"order": "parallel spins", "energy_meV_per_magnetic_atom": 0}, {"order": "spins opposed in none of the Ti5–Ti5 pairs at 2.60 Å, none of the Ti4–Ti4 pairs at 2.61 Å and all of the Ti3–Ti3 pairs at 2.62 Å (0.6 μB on only 5/6 of the Ti)", "energy_meV_per_magnetic_atom": 8.4}, {"order": "spins opposed in none of the Ti1–Ti1 pairs at 2.60 Å, none of the Ti5–Ti5 pairs at 2.60 Å, all of the Ti4–Ti4 pairs at 2.61 Å, none of the Ti3–Ti3 pairs at 2.62 Å and none of the Ti1–Ti3 pairs at 3.21 Å (0.6 μB on only 5/6 of the Ti)", "energy_meV_per_magnetic_atom": 11.3}, {"order": "spins opposed in all of the Ti1–Ti1 pairs at 2.60 Å, none of the Ti5–Ti5 pairs at 2.60 Å, none of the Ti4–Ti4 pairs at 2.61 Å, none of the Ti3–Ti3 pairs at 2.62 Å and none of the Ti1–Ti3 pairs at 3.21 Å", "energy_meV_per_magnetic_atom": 16.2}]}, "structure": {"cell": {"a": 5.235, "b": 5.243, "c": 10.47}, "sites": [["Ti", "2m", 0, 0.2518, 0], ["Ti", "2n", 0, 0.2496, 0.5], ["Ti", "2s", 0.5, 0, 0.1252], ["Ti", "2s", 0.5, 0, 0.3753], ["Ti", "4x", 0.2513, 0.5, 0.2509], ["Sn", "1f", 0.5, 0.5, 0], ["Sb", "1h", 0.5, 0.5, 0.5], ["Sb", "2q", 0, 0, 0.2501]], "relaxed_in": "r²SCAN", "starting_structure": "a calculated one from the Alexandria database"}, "ground_state": {"method": "r²SCAN", "program": "dft", "energy_above_hull_meV_per_atom": 3}, "notes_on_the_results": {"notes": ["By their coarse meshes of k-points, the list's energies can be several meV off.", "The polarisation is averaged over about 0.1 eV, and is negative since it favours the minority spin.", "This is the lowest state found from 42 collinear starts. The list's distances and energies, per Ti, are from rougher runs with fewer k-points, on the structure relaxed from parallel spins. With the two compared states relaxed and with the full k-points, the best other state (spins opposed in none of the Ti1–Ti1 pairs at 2.60 Å, none of Ti5–Ti5 at 2.60 Å, none of Ti4–Ti4 at 2.61 Å, all of Ti3–Ti3 at 2.62 Å and half of Ti1–Ti3 at 3.21 Å) lies 7.3 meV per Ti higher. The list leaves out further states, from +13.2 up."]}}